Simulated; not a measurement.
{"material": "amorphous Fe₇₂B₁₇Zr₁₁", "nominal_atomic_percent": {"B": 17.0, "Fe": 72.0, "Zr": 11.0}, "how_its_cells_were_made": "The learned potential PET-OMat-S 1.0 cooled 4 melts of about 100 atoms (starting temperature 3100 to 3200 K) at 85 to 87 K/ps, with its pressure corrected to DFT's, to 45% of their starting temperature, and then to 300 K in a few ps. VASP, in r²SCAN at one k-point, with collinear spin from a ferromagnetic start, then relaxed each glass's atoms and volume at 0 K. So fast a quench leaves more disorder than a real glass has, and the composition may really crystallise or unmix.", "cell": "Number 3 of 3. One cell's values scatter about the glass's.", "atoms_in_the_cell": {"B": 16, "Fe": 70, "Zr": 11}, "structure": {"method": "A learned potential's quench, relaxed in r²SCAN by VASP.", "cubic_cell_side_angstrom": 10.512, "positions_angstrom": {"B": [[0.89, 7.04, 6.81], [9.76, 1.3, 8.4], [5.72, 1.78, 4.3], [0.12, 0.14, 0.45], [1.34, 10.29, 5.0], [0.34, 10.4, 2.1], [8.84, 0.84, 5.57], [4.31, 5.8, 8.43], [9.14, 7.8, 10.29], [7.31, 8.85, 6.5], [6.93, 3.23, 8.3], [4.26, 4.82, 3.91], [8.01, 5.92, 5.34], [2.47, 5.83, 0.16], [7.89, 3.43, 2.46], [9.73, 2.39, 5.24]], "Fe": [[4.34, 10.02, 2.41], [9.07, 7.23, 6.54], [4.75, 0.96, 0.39], [1.67, 4.31, 1.4], [8.05, 3.8, 5.0], [9.29, 7.25, 4.08], [2.74, 2.31, 10.39], [9.02, 3.41, 9.15], [9.48, 4.22, 1.06], [0.96, 1.93, 1.89], [5.11, 8.79, 5.77], [10.22, 0.67, 3.95], [10.03, 3.32, 3.27], [5.13, 4.22, 7.36], [4.23, 0.45, 4.72], [0.51, 8.83, 3.43], [4.36, 6.95, 4.18], [0.24, 5.91, 2.64], [6.27, 2.65, 6.16], [2.63, 3.76, 7.52], [10.37, 5.55, 8.02], [1.82, 1.63, 8.17], [8.59, 9.48, 4.91], [0.24, 1.98, 10.08], [8.42, 5.81, 9.59], [0.15, 8.85, 5.89], [4.49, 9.0, 0.21], [8.02, 4.77, 7.25], [8.86, 9.93, 9.93], [4.96, 3.43, 0.81], [3.58, 4.41, 9.68], [8.69, 10.2, 7.38], [0.08, 7.93, 8.58], [2.24, 8.34, 9.87], [2.11, 0.19, 3.19], [2.27, 10.46, 0.79], [0.29, 8.64, 0.72], [6.64, 10.1, 0.78], [8.18, 5.32, 3.25], [8.23, 8.17, 8.45], [6.11, 4.89, 9.42], [5.06, 2.38, 8.99], [2.17, 6.36, 8.58], [0.12, 3.15, 7.36], [2.21, 4.87, 3.72], [6.42, 10.02, 3.58], [5.98, 3.74, 3.3], [4.11, 1.47, 7.0], [6.02, 5.28, 5.08], [7.61, 1.33, 9.08], [8.77, 6.6, 1.39], [8.44, 2.23, 6.97], [4.22, 3.31, 5.27], [6.24, 1.6, 2.18], [4.44, 6.6, 10.42], [7.16, 3.07, 0.13], [7.01, 7.67, 4.73], [1.1, 4.15, 9.54], [6.79, 5.17, 1.18], [3.38, 0.12, 9.13], [2.95, 8.88, 4.43], [7.82, 1.7, 4.05], [0.41, 6.35, 0.07], [1.39, 7.1, 4.7], [0.63, 10.22, 8.98], [4.17, 7.92, 8.47], [6.71, 0.38, 5.92], [0.15, 0.73, 6.51], [4.01, 5.28, 1.9], [6.87, 7.75, 10.34]], "Zr": [[10.42, 4.99, 5.38], [1.76, 2.29, 5.21], [5.91, 7.41, 2.27], [2.48, 9.26, 7.04], [8.82, 1.45, 1.45], [2.56, 7.58, 2.01], [3.26, 6.03, 6.17], [8.62, 9.09, 2.16], [3.55, 2.41, 2.68], [5.95, 9.92, 8.42], [6.29, 6.77, 7.36]]}}, "density": {"method": "The volume that VASP's r²SCAN gave after the learned potential's quench.", "known_error": "Against 31 measured amorphous metals it was 3% high on average, and its root-mean-square error in a change was 9%.", "g_per_cm3": 7.27}}